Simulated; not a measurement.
{"formula": "AcSiS3", "space_group": "P2_1/c", "property": "electric field gradients and quadrupole couplings", "method": {"name": "r²SCAN+rVV10", "program": "dft", "known_error": "In our tests on 74 crystals, 83 quadrupole couplings of various elements lay typically 10% from the measured ones, and within 25% four times in five, though small ones can be far off."}, "notes": ["The gradients are for atoms at rest. Vzz is the tensor's principal value of largest size. A coupling is the size of eQVzz/h, for the isotope's tabulated quadrupole moment Q (Stone, IAEA, INDC(NDS)-0833, 2021). A site's number counts its element's sites in the structure's order.", "We haven't compared a gradient at Ac with measurement, so the known error doesn't cover it.", "The values leave out spin–orbit coupling.", "The remaining notes are on the crystal's structure and ground state.", "The gap in r²SCAN+rVV10 is typically 20 to 30% too narrow, by our tests."], "values": {"sites": {"Ac": {"Vzz_1e21_V_per_m2": -11.7, "asymmetry": 0.79}, "Si": {"Vzz_1e21_V_per_m2": -3.35, "asymmetry": 0.53}, "S1": {"Vzz_1e21_V_per_m2": 8.8, "asymmetry": 0.26, "Vzz_axis": "towards a neighbouring Si", "isotope": "33S", "quadrupole_coupling_size_MHz": 14.8, "highest_NQR_line_MHz": 7.47}, "S2": {"Vzz_1e21_V_per_m2": 8.72, "asymmetry": 0.39, "Vzz_axis": "towards a neighbouring Si", "isotope": "33S", "quadrupole_coupling_size_MHz": 14.6, "highest_NQR_line_MHz": 7.5}, "S3": {"Vzz_1e21_V_per_m2": 9.08, "asymmetry": 0.39, "Vzz_axis": "towards a neighbouring Si", "isotope": "33S", "quadrupole_coupling_size_MHz": 15.2, "highest_NQR_line_MHz": 7.81}}}, "structure": {"cell": {"a": 6.661, "b": 7.821, "c": 11.32, "beta": 123.9}, "sites": [["Ac", "4e", 0.2041, 0.122, 0.249], ["Si", "4e", 0.1408, 0.6017, 0.0674], ["S", "4e", 0.0709, 0.1904, 0.9356], ["S", "4e", 0.2958, 0.6829, 0.9558], ["S", "4e", 0.3852, 0.0041, 0.7704]], "relaxed_in": "r²SCAN+rVV10", "starting_structure": "a calculated one from the Alexandria database"}, "ground_state": {"method": "r²SCAN+rVV10", "program": "dft", "energy_above_hull_meV_per_atom": 0, "magnetic_order": "none"}, "notes_on_the_results": {"notes": ["By Löwdin's projections, S1's p orbital along the axis of Vzz holds 1.37 electrons, and the two across it 1.63 each on average; S2's p orbital along the axis of Vzz holds 1.36 electrons, and the two across it 1.63 each on average; S3's p orbital along the axis of Vzz holds 1.35 electrons, and the two across it 1.64 each on average. These counts move charge from anions to cations, so they compare only between sites with like neighbours, and to about 0.03 electron. In our tests such counts followed large changes of a gradient, but not always those of about 10%."]}, "run_times": {"this_property": ["r²SCAN+rVV10 single point with electric field gradients (20 atoms, 80 k-points): 18 s on 16 vCPUs (Intel Xeon).", "r²SCAN+rVV10 single point (20 atoms, 80 k-points): 23 s on 16 vCPUs (Intel Xeon).", "Together these used 11 vCPU-minutes."]}}